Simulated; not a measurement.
{"formula": "LaMnInS3", "space_group": "Pnma", "property": "relaxed structure and formation energy", "method": {"name": "r²SCAN", "program": "dft", "known_error": "On compounds other than oxides and halides in our tests, it missed measured formation enthalpies by 0.06 eV per atom and volumes by 1.6% on average. Its competing phases and elements may have used any of our builds. Put on one zero, their energies agreed within 0.13 meV per atom in nine of ten, but about one magnetic run in fifty ended in another state."}, "notes": ["A learned potential took the relaxation's first steps, and DFT finished it. No distortion of lower symmetry was looked for, except any that an order of spins or orbitals brings, so the crystal may be unstable against one.", "The hull is built from a list of measured and predicted phases of these elements, in the same method. Most of those were relaxed by a learned potential and then loosely by DFT, which in a few left the potential's cell as it was.", "In our tests the cohesive energies of 22 transition metals missed by 0.4 eV per atom on average, and a compound carries its elements' errors in proportion.", "A label such as S1 counts that element's sites, in the structure's order.", "Our list of phases has no other structure of this formula, so none was compared.", "Its gap is called direct or indirect in the zone of the magnetic cell, which is twice as large as the crystal's primitive cell and folds its bands.", "r²SCAN can choose the wrong magnetic order, or give one to a crystal that really has none."], "caution": "Some of these results are doubtful; see the notes after them.", "values": {"formation_energy_eV_per_atom": -1.471, "energy_above_hull_meV_per_atom": 68, "cohesive_energy_eV_per_atom": 4.54, "band_gap_eV": 1.55, "gap_is_direct": false, "least_direct_gap_eV": 1.65, "density_g_per_cm3": 4.55, "volume_Å3_per_atom": 24.63, "magnetic_order": "antiferromagnetic", "kind_of_order_is_decided_in_this_method": true, "net_moment_μB_per_formula_unit": 0.0, "dimensions_of_bonding": 3, "is_polar": false, "nearest_neighbours_Å": {"Mn–S": 2.36, "In–S": 2.86, "La–S": 2.9}, "neighbours": {"La": "7 S at 2.90 to 3.11 Å", "Mn": "4 S (1 at 2.36, 1 at 2.38 and 2 at 2.45 Å) and 2 In at 3.44 Å [MnS₄ tetrahedron, angles 102 to 130°]", "In": "5 S (1 at 2.86, 2 at 3.19 and 2 at 3.38 Å) and 2 Mn at 3.44 Å [2 more S at 3.57 Å]", "S1": "1 Mn at 2.36 Å and 3 La (2 at 2.90 and 1 at 2.93 Å)", "S2": "2 Mn at 2.45 Å (120° apart), 2 La at 3.07 and 3.11 Å and 2 In at 3.19 Å", "S3": "1 Mn at 2.38 Å, 3 In (1 at 2.86 and 2 at 3.38 Å) and 2 La at 2.92 Å"}, "shortest_distances_of_other_pairs_Å": {"La–Mn": 3.8}, "lowest_mixture_of_other_formulas": [{"formula": "La2S3", "space_group": "Pnma", "share_of_atoms": 0.417, "formation_energy_eV_per_atom": -2.517, "structure_is_from": "the Materials Project"}, {"formula": "MnS", "space_group": "F-43m", "share_of_atoms": 0.333, "formation_energy_eV_per_atom": -1.12, "structure_is_from": "the Materials Project"}, {"formula": "InS", "space_group": "P6_3/mmc", "share_of_atoms": 0.167, "formation_energy_eV_per_atom": -0.707, "structure_is_by_analogy": true}, {"formula": "In", "share_of_atoms": 0.083}], "energy_above_that_mixture_meV_per_atom": 68}, "structure": {"cell": {"a": 11.667, "b": 4.254, "c": 11.91}, "sites": [["La", "4c", 0.0115, 0.25, 0.1728], ["Mn", "4c", 0.2578, 0.25, 0.8119], ["In", "4c", 0.161, 0.25, 0.525], ["S", "4c", 0.1076, 0.25, 0.9451], ["S", "4c", 0.2713, 0.25, 0.2135], ["S", "4c", 0.4596, 0.25, 0.8388]], "relaxed_in": "r²SCAN", "before_relaxation": {"source": "a calculated one from the Open Quantum Materials Database", "space_group": "Pnma", "cell": {"a": 11.537, "b": 4.273, "c": 11.884}, "sites": [["La", "4c", 0.0115, 0.25, 0.1748], ["Mn", "4c", 0.2567, 0.25, 0.8106], ["In", "4c", 0.1659, 0.25, 0.5193], ["S", "4c", 0.1071, 0.25, 0.9448], ["S", "4c", 0.2723, 0.25, 0.2117], ["S", "4c", 0.4586, 0.25, 0.8394]]}}, "notes_on_the_results": {"notes": ["Through its 7 S, La shares edges with 4 La, 4 Mn and 3 In, and corners with 2 La, 1 Mn and 4 In. Through its 4 S, Mn shares edges with 4 La and 1 In, and corners with 1 La, 2 Mn (Mn–S–Mn 120°) and 5 In. Through its 5 S, In shares edges with 3 La, 1 Mn and 4 In, and corners with 4 La and 5 Mn.", "The formation energy is relative to double hcp La, antiferromagnetic δ-Mn (lower in r²SCAN than its usual form), tetragonal In and orthorhombic S₈.", "The MnS in the mixture lies 45 meV per atom below its usual form, which is in space group Fm-3m (COD 9008675).", "The InS in the mixture lies 5 meV per atom below a measured form, which is in space group Pnnm (COD 1540925).", "In its magnetic order, a distortion shifts atoms by up to 0.03 Å, which is averaged out in the structure that is given.", "Without a U, the gap in r²SCAN of a compound with moments on an open d shell can be several times too narrow."]}, "run_times": {"relaxation_and_ground_state": ["The learned potential PET-OMat, first guess at the structure, which DFT may not use (24 atoms): 10 s on 4 vCPUs (AMD EPYC).", "r²SCAN single point (24 atoms, 20 k-points, spin-polarised): 31 s on 4 vCPUs (AMD EPYC).", "r²SCAN single point, 17 runs (spin-polarised): from 12 s (24 atoms, 32 k-points, light settings) to 41 s (48 atoms, 40 k-points) on 16 vCPUs (AMD EPYC), summing to 5.8 min.", "r²SCAN relaxation, 2 runs (spin-polarised): 40 s (24 atoms, 32 k-points, 8 steps) and 60 s (48 atoms, 12 k-points, 6 steps) on 16 vCPUs (AMD EPYC).", "r²SCAN single point with band energies, 3 runs (48 atoms, 40 k-points, spin-polarised): from 85 s (bands at 25 k-points) to 3.6 min (bands at 57 k-points) on 16 vCPUs (AMD EPYC), summing to 6.9 min.", "Together these used 3.9 vCPU-hours."]}}